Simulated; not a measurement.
{"formula": "KTlOs2O8", "space_group": "C2/m", "property": "electric field gradients and quadrupole couplings", "method": {"name": "r²SCAN", "program": "dft", "known_error": "These runs use the DFT code's usual PAW data, as the ground state did."}, "notes": ["The gradients are for atoms at rest. Vzz is the tensor's principal value of largest size. A coupling is the size of eQVzz/h, for the isotope's tabulated quadrupole moment Q (Stone, IAEA, INDC(NDS)-0833, 2021). A site's number counts its element's sites in the structure's order.", "Spin–orbit coupling is left out, which can move the gradients at and beside Tl and Os. In our tests it moved some heavy elements' by next to nothing, and Bi's in Bi₂Se₃ by over half.", "We haven't compared a gradient at Tl and Os with measurement, so the known error doesn't cover it.", "The gradients are those of the magnetic state, whose order, uneven filling of the orbitals or slight distortion can give a site a gradient or an asymmetry that the structure's symmetry forbids. Where it makes a site's atoms differ, the largest is given. An NQR line leaves out the hyperfine field of that order, which would split it.", "The gradient at Os depends on how its open d shell is filled, which spin–orbit coupling, left out here, can change. In our tests on four salts of Fe with nearly degenerate d orbitals, the splittings were mostly 1.6 to 3 times too large.", "The remaining notes are on the crystal's structure and ground state.", "r²SCAN can choose the wrong magnetic order, or give one to a crystal that really has none."], "caution": "Some of these results are doubtful; see the notes after them.", "values": {"sites": {"K": {"Vzz_1e21_V_per_m2": -2.52, "asymmetry": 0.1, "isotope": "39K", "quadrupole_coupling_size_MHz": 3.67, "highest_NQR_line_MHz": 1.84}, "Tl": {"Vzz_1e21_V_per_m2": -7.03, "asymmetry": 0.13}, "Os": {"Vzz_1e21_V_per_m2": -16.2, "asymmetry": 0.4, "Vzz_axis": "at 62° to its shortest bond (to O)", "isotope": "189Os", "quadrupole_coupling_size_MHz": 337, "highest_NQR_line_MHz": 173}, "O1": {"Vzz_1e21_V_per_m2": 7.14, "asymmetry": 0.82, "isotope": "17O", "quadrupole_coupling_size_MHz": 4.42, "highest_NQR_line_MHz": 1.2}, "O2": {"Vzz_1e21_V_per_m2": -6.74, "asymmetry": 0.86, "isotope": "17O", "quadrupole_coupling_size_MHz": 4.17, "highest_NQR_line_MHz": 1.13}, "O3": {"Vzz_1e21_V_per_m2": 6.75, "asymmetry": 0.9, "isotope": "17O", "quadrupole_coupling_size_MHz": 4.18, "highest_NQR_line_MHz": 1.12}}}, "structure": {"cell": {"a": 10.564, "b": 6.218, "c": 8.141, "beta": 90.04}, "sites": [["K", "2a", 0, 0, 0], ["Tl", "2c", 0, 0, 0.5], ["Os", "4i", 0.3378, 0, 0.1784], ["O", "4i", 0.1823, 0, 0.2505], ["O", "4i", 0.3557, 0, 0.9666], ["O", "8j", 0.096, 0.2589, 0.754]], "relaxed_in": "r²SCAN", "starting_structure": "a calculated one from the Alexandria database"}, "ground_state": {"method": "r²SCAN", "program": "dft", "energy_above_hull_meV_per_atom": 80, "magnetic_order": "antiferromagnetic"}, "notes_on_the_results": {"notes": ["By Löwdin's projections in the DFT code, Os's d orbitals hold 5.55 electrons, and dxy + dx²−y² − (dxz + dyz)/2 − dz² is −0.36, with z along the axis of Vzz. These counts move charge from anions to cations, so they compare only between sites with like neighbours, and to about 0.03 electron. A positive imbalance makes Vzz more positive, but uneven p orbitals, which aren't counted, often outweigh it.", "Where the asymmetry is near 1, Vzz's sign and axis say little.", "The remaining notes are on the crystal's structure and ground state.", "The crystal's relaxation began in space group P-3m1 with 12 atoms in the primitive cell, and didn't keep that symmetry.", "Against the structure on which the magnetic orders were first compared, the lowest one's relaxation strains the crystal by up to 2.2% and shifts atoms by up to 0.24 Å.", "Where a spin is spread over several atoms, as here, the gap in r²SCAN was typically about half of HSE06's in our tests."]}, "run_times": {"this_property": ["r²SCAN single point with electric field gradients (24 atoms, 72 k-points, spin-polarised): 5.1 min on 4 vCPUs (Intel Xeon).", "r²SCAN single point (24 atoms, 72 k-points, spin-polarised): 1.7 min on 16 vCPUs (Intel Xeon).", "Together these used 47 vCPU-minutes."]}}